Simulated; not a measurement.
{"formula": "CoCrN2", "space_group": "I-42d", "property": "magnetic ground state among collinear orders", "method": {"name": "r²SCAN", "program": "dft", "known_error": "On metals of V to Ni other than oxides and halides in our tests, it told rightly whether a magnet has a net moment or is an antiferromagnet in 82 of 96, made strong magnets' net moments 14% too large on average, and gave moments to 13 of 22 that have no magnetic order. Its competing phases and elements may have used any of our builds. Put on one zero, their energies agreed within 0.13 meV per atom in nine of ten, but about one magnetic run in fifty ended in another state."}, "notes": ["The moments are spins alone, and a site's is that within a sphere whose radius is about 0.4 of its atom's shortest bond.", "Moments that are too large can reverse the polarisation's sign, as they do in iron.", "In our tests r²SCAN made most magnetic metals' net moments too large, a few by over half. A weak moment can be several times too large, and even a large one may not be real.", "r²SCAN puts the magnetic metals Cr, Fe and Co too low in energy beside many of their compounds, so this crystal's energy above the hull may be too high."], "caution": "Some of these results are doubtful; see the notes after them.", "values": {"magnetic_order": "ferrimagnetic", "kind_of_order_is_decided_in_this_method": true, "net_moment_μB_per_formula_unit": 0.99, "magnetisation_T": 0.28, "site_moments_μB": {"Co": 2.12, "Cr": -1.44, "N": 0.22}, "spin_polarisation_at_fermi_level_percent": -9, "list_of_orders": [{"order": "the ground state's order (spins opposed in none of the Co–Co pairs at 3.08 Å, none of the Cr–Cr pairs at 3.08 Å and all of the Co–Cr pairs at 3.09 Å)", "energy_meV_per_magnetic_atom": 0}, {"order": "spins opposed in 3/4 of the Co–Co pairs at 3.08 Å, 1/4 of the Cr–Cr pairs at 3.08 Å and 5/8 of the Co–Cr pairs at 3.09 Å", "energy_meV_per_magnetic_atom": 83}, {"order": "spins opposed in all of the Co–Co pairs at 3.08 Å, none of the Cr–Cr pairs at 3.08 Å and half of the Co–Cr pairs at 3.09 Å", "energy_meV_per_magnetic_atom": 84}]}, "structure": {"cell": {"a": 4.368, "c": 8.703}, "sites": [["Co", "4a", 0, 0, 0], ["Cr", "4b", 0, 0, 0.5], ["N", "8d", 0.2703, 0.25, 0.125]], "relaxed_in": "r²SCAN", "starting_structure": "a calculated one from the Alexandria database"}, "ground_state": {"method": "r²SCAN", "program": "dft", "energy_above_hull_meV_per_atom": 78}, "notes_on_the_results": {"notes": ["By their coarse meshes of k-points, the list's energies can be several meV off.", "The polarisation is averaged over about 0.1 eV, and is negative since it favours the minority spin.", "Spins are opposed in all of the Co–Cr pairs at 3.09 Å and in all at 4.35 Å.", "This is the lowest state found from 20 collinear starts. The list's distances and energies, per Co or Cr atom, are from rougher runs with fewer k-points, on the structure relaxed from parallel spins. Some spins of a parallel start turned over by themselves, so there is no relaxed parallel state to compare with. The list leaves out further states, from +85 up.", "It isn't a half-metal: the majority spin has a gap of 0.48 eV, but the Fermi level lies 0.08 eV below it.", "The ground state's bands, in r²SCAN, touch or overlap only slightly, and that functional can close a real gap."]}}